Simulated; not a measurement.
{"formula": "CeSe2I2", "space_group": "C2/m", "property": "spin–orbit splittings at the band edges", "method": {"name": "r²SCAN with spin–orbit coupling", "program": "dft", "known_error": "In our tests on 11 semiconductors with no atom heavier than tellurium, r²SCAN's split-off energies were typically 5% under the measured ones (in Carrier and Wei, arXiv:cond-mat/0403409), while its gaps are usually too narrow, and its spin splittings have had only one test against measurement (Sakano et al., arXiv:1205.3005)."}, "notes": ["The bands, and so the gap, were made self-consistent with spin–orbit coupling, with no atom moved.", "The crystal has an inversion, which with time reversal keeps every level twofold, so no band's spins are split.", "Coordinates of k are in the reciprocal axes of the conventional cell.", "The remaining notes are on the crystal's structure and ground state.", "r²SCAN leaves the 4f electron of trivalent Ce at the Fermi level, which can make an insulator a metal. A partly filled 4f shell has several states in r²SCAN, and a calculation can end in one that is up to 0.1 eV per atom above the lowest."], "caution": "The crystal's structure or ground state is in some doubt; see the notes after the results.", "structure": {"cell": {"a": 7.579, "b": 13.491, "c": 7.623, "beta": 111.33}, "sites": [["Ce", "4g", 0, 0.1437, 0], ["Se", "4i", 0.1276, 0, 0.3101], ["Se", "4i", 0.3102, 0, 0.1234], ["I", "8j", 0.2617, 0.3059, 0.2547]], "relaxed_in": "r²SCAN+rVV10", "starting_structure": "a calculated one from the Alexandria database"}, "values": {"r²SCAN_gap_without_the_coupling_eV": 0.73, "r²SCAN_gap_with_the_coupling_eV": 0.63, "valence_top_at": "zone-boundary point k = (0.5, 0.5, −0.5)", "conduction_bottom_at": "zone-boundary point k = (0, 1, 0.5)", "valence_spin_splitting_meV": 0, "valence_spin_splitting_coefficient_α_eV_Å": 0, "conduction_spin_splitting_meV": 0, "conduction_spin_splitting_coefficient_α_eV_Å": 0}, "ground_state": {"method": "r²SCAN+rVV10", "program": "dft", "energy_above_hull_meV_per_atom": 39, "magnetic_order": "none"}, "notes_on_the_results": {"notes": ["Without the coupling, the conduction edge at the zone-boundary point k = (0, 1, 0.5) has three levels within 117 meV. With it, the second pair of levels there lies 124 meV higher than the first, and the third 164 meV higher. The closest fit to one threefold level has a split-off energy of 98 meV. That doesn't count as a value, since they may be unrelated f levels of Ce.", "Without the coupling, the valence edge isn't a threefold level that lies clear of the other bands, so it gets no split-off energy.", "The remaining notes are on the crystal's structure and ground state.", "The crystal's relaxation moved far from the starting structure.", "At its size, the gap in r²SCAN+rVV10 is typically 20 to 40% too narrow, by our tests, and can be under half the real one.", "Its Ce comes out tetravalent, with no moment, which is doubtful in a compound without N, O, F or Cl: in our tests Ce was trivalent in all 30 such compounds that had a gap and a measured structure, though most of their formulas ask for that. So the real crystal, if it exists, may have moments on Ce, and then a narrower gap or none, whatever the method's usual error."]}, "run_times": {"this_property": ["r²SCAN single point, 2 runs (10 atoms): 10 s (3×3×3 k-mesh) and 25 s (5×5×5 k-mesh) on 4 vCPUs (Intel Xeon).", "r²SCAN single point with band energies, 2 runs (10 atoms, 4×4×4 k-mesh): 16 s (bands at 42 k-points) and 17 s (bands at 138 k-points) on 16 vCPUs (Intel Xeon).", "r²SCAN+SOC single point with band energies (10 atoms, 40 k-points, with a search for the band edges over many further k-points): 16 s on 16 vCPUs (Intel Xeon).", "Together these used 15 vCPU-minutes."]}}